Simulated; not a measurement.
{"step": "NiCl2* → NiCl* + Cl*", "covered_by": "Ni*, 18 in the cell, or 15.6 a nm²", "face": "NiSi₂(111)", "about": "Part of a network of reactions for the thermal atomic layer deposition of NiSi2 on itself. The slab was cut from the crystal at rev-vdW-DF2's lattice (a = 5.437 Å), and is 10.9 Å thick, with its lowest 50% of atoms held and Si outermost. In rev-vdW-DF2 it had the lowest surface energy of 18 endings of 9 low-index faces that aren't polar, each in its smallest cell, at chemical potentials midway between those of the film's equilibria with its two neighbouring solids. In rev-vdW-DF2's tests of this slab with Cl, CO and an adatom, a finer k-mesh than the energies' moved an energy of adsorption by up to 0.02 eV (2.5%), a wider cell (where the site was the same) by 0.009 eV (1.1%), and more held layers by 0.01 eV (1.2%), where the percentages are of those energies' mean size.", "method": "Plane-wave PAW DFT in our DFT code. rev-vdW-DF2 made the structures and vibrations, from starts that learned potentials proposed, and r²SCAN+rVV10, optB88-vdW and RPBE are single points on those structures. optB88-vdW is close kin to rev-vdW-DF2, so their agreement shows little. RPBE has no dispersion, so it binds large fragments too weakly, to the slab and to each other. A star marks what is adsorbed. Energies are electronic, with no zero-point energy unless they say so. PET-MAD ran with D3 dispersion. The slab is Ni36Si72, with its lowest 54 atoms held, in a cell of 1.15 nm² by 27.5 Å, with a dipole correction. Its k-mesh is 2×2 shifted for structures and 3×3 shifted for energies, which are extrapolated from a Gaussian smearing of 0.2 eV. Each energy had a search for lower electronic states. rev-vdW-DF2's also tested for a magnet, and the other methods have spin only where it found one. But r²SCAN+rVV10, which favours magnets, was tried with spin on this layer in any case. In a bond or a structure the slab's atoms are marked (s) and the layer's (l), and z is from the slab's highest atom under the layer alone. Atoms count as bonded within 1.22 times the sum of their covalent radii plus 0.1 Å, and hollows of different stacking aren't told apart. Wavenumbers are with the slab held still, so by the reduced mass the stretch of a bond to one of its atoms is too low, by up to about half where that atom is much the lighter. The layer is held still too, so the stretch of a heavy atom's bond to one of its light atoms can be several times too low. The layer serves as the surface. Its atoms stay near their places in the lowest arrangement found in which all touch the slab, and none of the slab's moves by over about 1.8 Å. Each energy is taken against that layer alone. Whatever the equation names is added to the whole layer. Whether such a layer would form, or last at a process's temperature, isn't tested here. Each reactant and product is at its lowest found, in a cell of its own with the whole layer.", "the_layer_alone_in_rev-vdW-DF2": {"copies_by_their_bonds": {"Ni to 3 Ni and 4 Si": 9, "Ni to 1 Ni and 3 Si": 9}, "contacts_of_bonding_length_between_copies": {"Ni–Ni": 27}, "it_rebuilds_the_face": "It moves atoms of the slab by up to about 1.4 Å."}, "search": "The learned potential PET-MAD began 18 scans and 40 guesses with the bonds half made, and refined the lowest. DFT tried 3 of its lowest paths, and a lower one may exist. Moves between sites are taken to be faster than the step.", "known_errors": ["Against 15 barriers of small molecules on Ru, Rh, Ir and NiAl, derived from measurements (three are those of functionals that match molecular beams, one of them RPBE), the mean absolute error was 0.41 eV (46% of the mean size) in rev-vdW-DF2, 0.50 (55%) in r²SCAN+rVV10, 0.35 (39%) in optB88-vdW and 0.16 (18%) in RPBE. On average rev-vdW-DF2 put the 7 from the gas 0.56 eV (77%) too low, the 5 splittings on the surface 0.29 eV (31%) too low and the 3 recombinations 0.28 eV (22%) too high. In rev-vdW-DF2, 29 differences between them of over 0.2 eV (0.87 on average) were 58% off, and 86% had the right sign. So rev-vdW-DF2 missed our pass mark (0.2 eV and 25%, with differences under 50% off and 85% right in sign). RPBE met it. Trends between faces are barely tested. No measured case had a halogen, a precursor or a large ligand, or was on Mo or a silicide.", "In all 26 whole reactions that were checked against tabulated enthalpies (of metal halides, carbonyls and RuO₄), all four methods put the way from the gaseous precursor to the film too far uphill, by a mean 1.6 to 1.9 eV a molecule (47% to 57% of the mean size). Their spread doesn't show this error, and how it's shared among the steps is unknown.", "That check is of clean faces. Among spectators only two values were checked, water's binding among O on Ru and CO's barrier to burning among O on Rh (with 0.44 of a layer, against the measured 0.5), and the mean absolute error was 0.18 eV (20% of the mean size) in rev-vdW-DF2, 0.33 (37%) in r²SCAN+rVV10, 0.18 (21%) in optB88-vdW and 0.27 (30%) in RPBE. These are too few for a pass.", "A lower arrangement may exist. A fragment that is no step's reactant has seldom had such a start.", "Of 161 random states and tops on covered faces, a search twice as long from another seed found one lower by over 0.1 eV for 29 (18%), by 1.12 eV at most, and only a higher one for 25. It found one for 1 of the 2 that had none.", "In 14 random cases with no spin in the narrower cells, VASP's r²SCAN+rVV10 gave the saddles' heights over their two ends within 0.008 eV of this program's on average (1.0% of their mean size), and 0.04 eV at worst."], "outcome": "The top is a saddle that was converged on DFT's forces, with a negative curvature along its mode. DFT relaxations from its two sides gave the structures before and after it. Those could stop at 0.05 eV/Å, so either may be a shelf and no true minimum.", "top_above_the_reactants_eV": {"covered": {"rev-vdW-DF2": 0.42, "r²SCAN+rVV10": 0.44, "optB88-vdW": 0.4, "RPBE": 0.48, "range": "0.08 eV, 18% of their mean size (0.04 eV without RPBE)"}}, "top_above_the_free_molecule_eV": {"covered": {"rev-vdW-DF2": -3.2, "r²SCAN+rVV10": -3.06, "optB88-vdW": -3.11, "RPBE": -2.05, "range": "1.15 eV, 40% of their mean size (0.14 eV without RPBE)", "signs": "agree"}, "clean": {"rev-vdW-DF2": -3.12, "r²SCAN+rVV10": -2.84, "optB88-vdW": -3.09, "RPBE": -2.18}}, "top_above_the_products_eV": {"covered": {"rev-vdW-DF2": 0.09, "r²SCAN+rVV10": 0.03, "optB88-vdW": 0.1, "RPBE": 0.17, "range": "0.14 eV, of values near zero (0.07 eV without RPBE)"}, "clean": {"rev-vdW-DF2": 0.95, "r²SCAN+rVV10": 1.05, "optB88-vdW": 0.9, "RPBE": 0.94}}, "reaction_energy_eV": {"covered": {"rev-vdW-DF2": 0.33, "r²SCAN+rVV10": 0.41, "optB88-vdW": 0.31, "RPBE": 0.32, "range": "0.10 eV, 29% of their mean size (0.10 eV without RPBE)", "signs": "agree"}}, "rise_of_the_top_from_the_clean_face_eV": {"rev-vdW-DF2": -0.08, "r²SCAN+rVV10": -0.22, "optB88-vdW": -0.02, "RPBE": 0.13, "range": "0.35 eV, 311% of their mean size (0.20 eV without RPBE)", "signs": "differ, but only by RPBE's"}, "rates": {"about": "By transition-state theory, at kT/h over the highest in free energy of the top and the two sides, with no tunnelling, diffusion or count of equivalent paths. Where two fragments meet, a constant is per site, and is to be multiplied by both coverages. The adsorbate's atoms vibrate harmonically on a rigid slab, with imaginary modes and those under 50 cm⁻¹ raised to that, which understates the entropy of what is loosely bound. They leave out the layer's own vibrations and the entropy of its arrangements.", "°C": [200, 300, 400], "forward": {"rev-vdW-DF2_zero_point_change_to_the_top_eV": -0.01, "rev-vdW-DF2_prefactor_over_the_top_at_300_°C_per_s": "1.9e+12", "log10_rate_constant_per_s": {"rev-vdW-DF2": [7.9, 8.7, 9.3], "r²SCAN+rVV10": [7.7, 8.5, 9.1], "optB88-vdW": [8.1, 8.8, 9.4], "RPBE": [7.2, 8.1, 8.8], "range": [0.9, 0.7, 0.6], "range_without_RPBE": [0.4, 0.3, 0.3]}}, "backward": {"rev-vdW-DF2_zero_point_change_to_the_top_eV": 0.0, "rev-vdW-DF2_prefactor_over_the_top_at_300_°C_per_s": "1.4e+12", "log10_rate_constant_per_s": {"rev-vdW-DF2": [11.2, 11.4, 11.5], "r²SCAN+rVV10": [11.9, 11.9, 12.0], "optB88-vdW": [11.1, 11.3, 11.4], "RPBE": [10.4, 10.7, 10.9], "range": [1.5, 1.2, 1.1], "range_without_RPBE": [0.8, 0.6, 0.6]}}, "from_the_gas": {"about": "Of an ideal gas that is trapped at every collision, and then either leaves or takes this step, on 15 sites a nm².", "collisions_per_site_and_s_at_10_Pa": [7100.0, 6400.0, 5900.0], "log10_chance_per_collision": {"rev-vdW-DF2": [0.0, 0.0, 0.0], "r²SCAN+rVV10": [0.0, 0.0, 0.0], "optB88-vdW": [0.0, 0.0, 0.0], "RPBE": [0.0, 0.0, 0.0], "range": [0.0, 0.0, 0.0], "range_without_RPBE": [0.0, 0.0, 0.0]}}}, "in_rev-vdW-DF2": {"apart": {"NiCl2*": "Ni to 3 Ni and 1 Si; Cl to 1 Ni (×2)", "NiCl*": "Ni to 4 Ni and 1 Si; Cl to 1 Ni", "Cl*": "Cl to 2 Ni"}, "along_the_path": {"before": {"eV_against_the_top_on_the_structures_mesh": -0.4, "parting_Ni1–Cl2_Å": 2.17, "bonded": "Ni to 3 Ni and 1 Si; Cl to 1 Ni (×2)"}, "top": {"eV_against_the_top_on_the_structures_mesh": 0.0, "parting_Ni1–Cl2_Å": 2.61, "bonded": "Ni to 4 Ni and 1 Si; Cl to 1 Ni (×2)"}, "after": {"eV_against_the_top_on_the_structures_mesh": -0.04, "parting_Ni1–Cl2_Å": 3.09, "bonded": "Ni to 4 Ni and 1 Si; Cl to 2 Ni; Cl to 1 Ni"}}, "at_the_top": {"bonds_to_the_slab_Å": {"Ni1–Si(s)": [2.36], "Ni1–Ni(l)": [2.38, 2.42, 2.53, 2.58], "Cl2–Ni(l)": [2.26], "Cl3–Ni(l)": [2.27]}, "own_bonds_Å": {"Ni1–Cl2": 2.61, "Ni1–Cl3": 2.19}, "bader_charge_e": -0.76, "bader_charges_e": {"Ni1": 0.24, "Cl2": -0.5, "Cl3": -0.5}, "work_function_eV": {"the_layer_alone": 4.96, "with_it": 5.35}, "wavenumbers_cm-1": "58i 70 101 126 130 172 196 223 318", "structure_Å": "Ni1 0.00 0.00 1.76; Cl2 -2.49 0.51 2.36; Cl3 0.80 1.79 2.75; Si(s) 0.10 -2.01 0.53; Ni(l) 0.15 0.08 -0.65; Ni(l) 0.16 2.32 0.63; Ni(l) -1.93 -0.83 0.63; Ni(l) 2.07 -0.86 0.59"}}, "run_times": ["a search for a fragment's layers with the learned potential PET-MAD (135 atoms): 3,081 s on 16 vCPUs (AMD EPYC).", "anneals by molecular dynamics, and relaxations with a learned potential, and not DFT (126 atoms): 50 s on one shared H100.", "relaxations with a learned potential, and not DFT (126 atoms): 1 s on one shared H100.", "rev-vdW-DF2 relaxation of a slab in our DFT code, 3 runs (126 atoms): 162 to 209 s each on 16 vCPUs (AMD EPYC, Intel Xeon).", "rev-vdW-DF2 single point on a slab in our DFT code, with a search for lower electronic states, 3 runs (126 to 129 atoms): 46 to 1,370 s each on 16 vCPUs (AMD EPYC, Intel Xeon).", "a search for a fragment's poses with the learned potential PET-MAD (129 atoms): 1,182 s on 16 vCPUs (AMD EPYC).", "a search for a step's saddles with the learned potential PET-MAD (129 atoms): 1,033 s on 16 vCPUs (Intel Xeon).", "rev-vdW-DF2 search for a saddle and its ends in our DFT code, with the learned potential PET-MAD choosing the steps (129 atoms): 2,452 s on 16 vCPUs (Intel Xeon).", "r²SCAN+rVV10 single point on a slab in our DFT code, with a search for lower electronic states, 2 runs (126 to 129 atoms): 280 to 714 s each on 16 vCPUs (AMD EPYC, Intel Xeon).", "optB88-vdW single point on a slab in our DFT code, with a search for lower electronic states, 2 runs (126 to 129 atoms): 78 to 148 s each on 16 vCPUs (AMD EPYC, Intel Xeon).", "RPBE single point on a slab in our DFT code, with a search for lower electronic states, 2 runs (126 to 129 atoms): 61 to 69 s each on 16 vCPUs (AMD EPYC, Intel Xeon).", "r²SCAN+rVV10 single point on a slab in our DFT code, with a search for lower electronic states, 2 runs (126 to 129 atoms): 407 to 1,339 s each on 32 vCPUs (AMD EPYC).", "rev-vdW-DF2 force constants of an adsorbate by finite differences in our DFT code (129 atoms): 1,247 s on 16 vCPUs (Intel Xeon)."]}